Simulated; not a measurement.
{"formula": "CrTi2Se6", "space_group": "C2/m", "property": "magnetic ground state among collinear orders", "method": {"name": "r²SCAN+rVV10", "program": "dft", "known_error": "On metals of V to Ni other than oxides and halides in our tests, it told rightly whether a magnet has a net moment or is an antiferromagnet in 82 of 96, made strong magnets' net moments 14% too large on average, and gave moments to 13 of 22 that have no magnetic order. Its competing phases and elements may have used any of our builds. Put on one zero, their energies agreed within 0.13 meV per atom in nine of ten, but about one magnetic run in fifty ended in another state."}, "notes": ["The moments are spins alone, and a site's is that within a sphere whose radius is about 0.4 of its atom's shortest bond.", "A label such as Se1 counts that element's sites, in the structure's order.", "The polarisation is averaged over about 0.1 eV.", "Moments that are too large can reverse the polarisation's sign, as they do in iron.", "In our tests, without rVV10, r²SCAN made most magnetic metals' net moments too large, a few by over half. A weak moment can be several times too large, and even a large one may not be real.", "Without a U, r²SCAN+rVV10 can turn an insulating sulfide or selenide with moments into a metal, as r²SCAN did GaV₄S₈ in our tests, though most such metals had no gap in HSE06 either."], "caution": "Some of these results are doubtful; see the notes after them.", "values": {"magnetic_order": "ferromagnetic", "kind_of_order_is_decided_in_this_method": false, "net_moment_μB_per_formula_unit": 2.58, "magnetisation_T": 0.15, "site_moments_μB": {"Cr": 2.69, "Ti": 0.06, "Se1": -0.06, "Se2": -0.04, "Se3": -0.09}, "spin_polarisation_at_fermi_level_percent": 17, "list_of_orders": [{"order": "spins opposed in none of the Cr–Cr pairs at 3.52 Å, all at 7.41 Å and all at 8.22 Å", "energy_meV_per_magnetic_atom": -0.3}, {"order": "parallel spins", "energy_meV_per_magnetic_atom": 0}, {"order": "spins opposed in none of the Cr–Cr pairs at 3.52 Å, half at 7.41 Å and none at 8.22 Å", "energy_meV_per_magnetic_atom": 8.1}, {"order": "spins opposed in half of the Cr–Cr pairs at 3.52 Å, none at 7.41 Å and 1/4 at 8.22 Å", "energy_meV_per_magnetic_atom": 25}, {"order": "spins opposed in all of the Cr–Cr pairs at 3.52 Å, all at 7.41 Å and half at 8.22 Å", "energy_meV_per_magnetic_atom": 43}]}, "structure": {"cell": {"a": 16.072, "b": 3.523, "c": 7.413, "beta": 109.03}, "sites": [["Cr", "2a", 0, 0, 0], ["Ti", "4i", 0.3378, 0, 0.6732], ["Se", "4i", 0.1646, 0, 0.0827], ["Se", "4i", 0.168, 0, 0.5794], ["Se", "4i", 0.5009, 0, 0.7582]], "relaxed_in": "r²SCAN+rVV10", "starting_structure": "a calculated one from the Alexandria database"}, "ground_state": {"method": "r²SCAN+rVV10", "program": "dft", "energy_above_hull_meV_per_atom": 19}, "notes_on_the_results": {"notes": ["By their coarse meshes of k-points, the list's energies can be several meV off.", "The magnetic order is undecided, since the lowest states are too close to rank with confidence. One of them has opposed spins and no net moment, and the values are for another.", "This is the lowest state found from 14 collinear starts. The list's distances and energies, per Cr, are from rougher runs with fewer k-points, on the structure relaxed from parallel spins. With the two compared states relaxed and with the full k-points, the best other state lies 0.4 meV per Cr higher. The list leaves out further states, from +27 up."]}}